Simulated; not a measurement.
{"formula": "Ca4SbBr5", "space_group": "C2/m", "property": "orbital make-up of the electronic states", "method": {"name": "r²SCAN+rVV10, with Löwdin's projections of the states", "program": "our DFT code", "known_error": "In our tests on 61 crystals, our DFT code and VASP agreed within 0.05 eV on a centre and 1 point on a share nine times in ten, but another choice of orbitals often changes a share by 10 to 60% of itself, and typically moves a centre by 0.1 eV, or by 0.3 for an early metal's d and 0.7 for a metal's p."}, "notes": ["Our DFT code projects the states on free atoms' orbitals, made orthogonal by Löwdin's method, and our own script averages over energy, so counts and shares are approximate.", "A shell's centre is the mean energy of the middle 80% of its filled states, over all its element's atoms, and its marks are the means around their 10% and 90% points. Its count includes its share of the bonds, so a formally empty shell has one too.", "Energies are from the valence-band top, and states are counted down to −17 eV. A shell may have gaps between its marks, so its centre is a mean and needn't be a level. Weight in a distant band can pull a mark far out, and the centre too.", "The shares of the highest filled and the lowest empty state are means over any states that are degenerate with them. Those within 0.3 eV can differ, since a flatter band nearby can outweigh that state.", "The rest of the states lies in shells that aren't named, such as most elements' outer s, or in no orbital, as between the atoms. Most metals' empty p shells aren't projected on, so their neighbours' counts and shares take in part of that weight.", "The empty d shell of Ca is projected on for the shares, and not for the counts.", "The d shell of Ca is wide enough to take in part of the neighbours' states, so its weight in the filled states can be too high.", "These states are calculated without spin–orbit coupling, which would split Br 4p and Sb 5p.", "The remaining notes are on the crystal's structure and ground state.", "The gap of a halide in r²SCAN+rVV10 is typically 25 to 35% too narrow, by our tests."], "structure": {"cell": {"a": 18.497, "b": 4.33, "c": 8.466, "beta": 106.35}, "sites": [["Ca", "4i", 0.1704, 0, 0.1151], ["Ca", "4i", 0.495, 0, 0.7476], ["Sb", "2a", 0, 0, 0], ["Br", "2c", 0, 0, 0.5], ["Br", "4i", 0.3317, 0, 0.138], ["Br", "4i", 0.3283, 0, 0.6557]], "relaxed_in": "r²SCAN+rVV10", "starting_structure": "a calculated one from the Alexandria database"}, "values": {"filled_shells": {"Sb 5s": {"electrons_per_atom": 1.7, "centre_eV": -8.27, "lower_mark_eV": -8.5, "upper_mark_eV": -7.4}, "Sb 5p": {"electrons_per_atom": 5.1, "centre_eV": -1.16, "lower_mark_eV": -2.2, "upper_mark_eV": -0.6}, "Br 4p": {"electrons_per_atom": 5.7, "centre_eV": -4.24, "lower_mark_eV": -5.1, "upper_mark_eV": -3.5}}, "shares_within_0.3_eV_of_the_valence_band_top_percent": {"Sb 5p": 68, "Ca 3d": 29, "Br 4p": 2, "the rest": 2}, "shares_within_0.3_eV_of_the_conduction_band_bottom_percent": {"Ca 3d": 88, "Br 4p": 1, "Sb 5p": 1, "the rest": 9}, "shares_of_the_highest_filled_state_percent": {"Sb 5p": 70, "Ca 3d": 25, "Br 4p": 3, "the rest": 1}, "shares_of_the_lowest_empty_state_percent": {"Ca 3d": 90, "Br 4p": 1, "the rest": 9}}, "ground_state": {"method": "r²SCAN+rVV10", "program": "our DFT code", "energy_above_hull_meV_per_atom": 15, "magnetic_order": "none"}, "run_times": {"this_property": ["Our DFT code, r²SCAN+rVV10 single point with density of states, 2 runs (10 atoms, 108 k-points, 1,183-point k-mesh for the density of states): 25 to 68 s each on 16 vCPUs.", "Of these, the runs added for the analysis of the shells (methods run: r²SCAN+rVV10) used 18 vCPU-minutes.", "Of these, the runs added for the analysis of the band edges (methods run: r²SCAN+rVV10) used 6.7 vCPU-minutes.", "A calculation may also rest on runs that weren't added for it."]}}